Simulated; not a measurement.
{"formula": "Bi2O2(SeO4)", "space_group": "Ccce", "property": "quasiparticle band gap", "method": {"name": "G₀W₀ from r²SCAN, without phonons or spin–orbit coupling, but for the values that name the coupling", "program": "dft", "known_error": "In our tests on nine simple compounds of Tl, Pb or Bi, G₀W₀ from r²SCAN was 0.3 eV too wide on average with spin–orbit coupling."}, "notes": ["For the gap with spin–orbit coupling, each band edge is moved as the coupling moves it in r²SCAN.", "Excitons absorb light below this gap: by some tens of meV in a covalent semiconductor, by up to several tenths of an eV in an oxide, and by 1 to 4 eV where molecular ions or separate groups, such as NO₂⁻ or VO₄³⁻, hold them.", "The DFT code gives the quasiparticle levels, and our own scripts extrapolate them in plane waves and k-points and interpolate them onto a denser mesh of k-points.", "Coordinates of k are in the reciprocal axes of the conventional cell."], "values": {"band_gap_eV": 3.94, "gap_type": "indirect, but nearly direct", "valence_top_at": "near k = (0, 0, 0.3)", "conduction_bottom_at": "zone-boundary point k = (0, 1, 0)", "least_direct_gap_eV": 4.03, "least_direct_gap_at": "zone-boundary point k = (0, 1, 0)", "numerical_error_eV": 0.11, "quasiparticle_weight_at_valence_top": 0.77, "quasiparticle_weight_at_conduction_bottom": 0.83, "gap_between_the_same_states_in_r²SCAN_eV": 2.76, "gap_between_the_same_states_with_bare_exchange_eV": 10.5, "band_gap_with_spin_orbit_eV": 3.46, "least_direct_gap_with_spin_orbit_eV": 3.54}, "structure": {"origin_choice": 2, "cell": {"a": 5.727, "b": 15.221, "c": 5.746}, "sites": [["Bi", "8f", 0, 0.5788, 0.25], ["Se", "4a", 0, 0.25, 0.25], ["O", "8h", 0.25, 0, 0.0116], ["O", "16i", 0.1569, 0.1803, 0.4063]], "relaxed_in": "r²SCAN", "starting_structure": "a guess, made by putting other elements into another crystal's structure, and relaxing or resizing it with learned potentials"}, "ground_state": {"method": "r²SCAN", "program": "dft", "energy_above_hull_meV_per_atom": 9, "band_gap_eV": 2.74, "band_gap_with_spin_orbit_eV": 2.26, "magnetic_order": "none"}, "notes_on_the_results": {"notes": ["On 27 k-points, with the screening and the empty bands cut off at 100 eV, G₀W₀'s gap is an unconverged 3.51 eV. Extrapolating the mesh, from 15 and 27 points, changes that by −0.01 eV. Extrapolating the basis, by runs with harder PAW files and cutoffs of up to 260 eV on a coarser mesh, and by a remainder that is fitted to higher cutoffs in small cells, changes it by +0.44 eV. An edge lies between the mesh's points, where the correction is interpolated. The numerical error is about ±0.11 eV, mostly from the basis."]}, "run_times": {"this_property": ["G₀W₀@r²SCAN quasiparticle energies with their ground state, 4 runs (18 atoms): from 19 s (4 k-points, 651 bands, 100 eV screening cutoff) to 68 s (4 k-points, 1,303 bands, 165 eV screening cutoff) on 4 vCPUs (AMD EPYC), summing to 2.8 min.", "G₀W₀@r²SCAN quasiparticle energies with their ground state, 2 runs (18 atoms): 18 s (3×3×3 k-mesh, 651 bands, 100 eV screening cutoff) and 71 s (4 k-points, 2,482 bands, 260 eV screening cutoff) on 16 vCPUs (AMD EPYC).", "r²SCAN single point with band energies, 2 runs (18 atoms, 36 k-points): 14 s (bands at 1 k-point) and 16 s (bands at 9 k-points) on 4 vCPUs (AMD EPYC).", "r²SCAN+SOC single point with band energies (18 atoms, 36 k-points, with a search for the band edges over many further k-points): 19 s on 16 vCPUs (AMD EPYC).", "Together these used 42 vCPU-minutes."]}}